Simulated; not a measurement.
{"formula": "CaCO3", "space_group": "P321", "property": "phonon spectrum", "method": {"name": "harmonic phonons by finite displacements in r²SCAN", "program": "The DFT code for the forces and phonopy 4.13 for the interpolation, with our own scripts for the force constants and sums", "known_error": "In our tests of r²SCAN on insulators without moments, the highest optical frequency at Γ, without any longitudinal shift, was typically 1.3% from the measured one (91 crystals) and the entropy at 298 K 1.2% (62), with nine in ten within about 6 and 4%, but one soft polar mode was 30% too low."}, "notes": ["The force constants are from frozen waves at 4 distinct wavevectors, on a superlattice that is at least 9 Å across.", "The LO–TO splitting is from Born charges and ε∞ found by perturbation theory with r²SCAN.", "The optical frequencies at Γ are without the shift of the longitudinal modes.", "On a superlattice under 10 Å across the displacements may be off by 5% or more, since it has few of the long waves on which they rest.", "The sums over the modes are given whether or not the crystal survives to each temperature, and leave out anharmonicity and thermal expansion.", "An instability between the calculated wavevectors could be missed, as could a weak one to a uniform strain.", "The Debye temperature is that of a Debye spectrum with the same mean frequency, and can lie far from the usual one, which rests on the sound waves.", "The dispersion's lines are in the reciprocal axes of the conventional cell, and run from Γ up to the wave that doubles the primitive cell. A point with * is interpolated, which is least sure for the lowest branches, and can make a real mode imaginary. At ζ = 0 the longitudinal modes have their shift for that direction. On a superlattice under 10 Å across, a low mode with * can be off by half or more, as one was in our test of HfVGe.", "The remaining notes are on the crystal's structure and ground state.", "The gap in r²SCAN is typically 20 to 30% too narrow, by our tests."], "structure": {"cell": {"a": 4.978, "c": 8.618}, "sites": [["Ca", "1a", 0, 0, 0], ["Ca", "2d", "1/3", "2/3", 0.3347], ["C", "1b", 0, 0, 0.5], ["C", "2d", "1/3", "2/3", 0.8296], ["O", "3f", 0.7417, 0, 0.5], ["O", "6g", 0.077, 0.4063, 0.8297]], "relaxed_in": "r²SCAN", "starting_structure": "a calculated one from the Materials Project"}, "values": {"has_imaginary_modes": false, "highest_frequency_cm-1": 1560, "optical_frequencies_at_gamma_cm-1": [73, 73, 95, 117, 117, 158, 158, 162, 162, 182, 182, 203, 203, 228, 228, 270, 270, 296, 296, 306, 310, 310, 363, 364, 707, 707, 709, 709, 710, 710, 859, 868, 869, 1093, 1093, 1096, 1410, 1410, 1432, 1432, 1441, 1441], "highest_longitudinal_frequency_at_gamma_cm-1": 1560, "frequencies_at_zone_boundary_cm-1": {"M": [31, 53, 57, 93, 123, 131, 143, 145, 151, 154, 170, 186, 191, 197, 218, 221, 237, 240, 273, 296, 301, 305, 306, 310, 313, 316, 318, 700, 700, 702, 708, 710, 712, 863, 863, 863, 1094, 1094, 1097, 1431, 1443, 1451, 1465, 1524, 1525], "A": [40, 40, 68, 68, 106, 106, 106, 112, 150, 150, 150, 152, 176, 182, 182, 221, 221, 261, 261, 294, 297, 297, 311, 311, 320, 395, 401, 707, 707, 709, 709, 710, 710, 866, 872, 874, 1093, 1093, 1096, 1413, 1413, 1424, 1424, 1445, 1445], "L": [78, 79, 95, 99, 106, 107, 129, 132, 145, 168, 171, 179, 186, 194, 216, 217, 223, 271, 274, 288, 294, 294, 303, 312, 318, 324, 327, 700, 700, 702, 707, 711, 712, 862, 863, 863, 1094, 1094, 1097, 1426, 1455, 1456, 1481, 1486, 1532]}, "dispersion_cm-1": {"(ζ, 0, 0)": {"ζ = 0": [0, 0, 0, 73, 78, 95, 117, 119, 158, 162, 162, 170, 182, 186, 203, 212, 228, 228, 270, 276, 296, 302, 306, 310, 363, 364, 385, 707, 708, 709, 710, 710, 711, 859, 868, 869, 1093, 1093, 1096, 1410, 1430, 1432, 1441, 1441, 1560], "ζ = 1/4*": [39, 64, 84, 99, 109, 113, 121, 125, 136, 151, 166, 169, 177, 191, 203, 215, 246, 263, 271, 283, 291, 299, 307, 315, 333, 336, 355, 702, 705, 706, 707, 711, 711, 861, 865, 865, 1092, 1093, 1097, 1422, 1432, 1444, 1457, 1479, 1551], "ζ = 1/2": [31, 53, 57, 93, 123, 131, 143, 145, 151, 154, 170, 186, 191, 197, 218, 221, 237, 240, 273, 296, 301, 305, 306, 310, 313, 316, 318, 700, 700, 702, 708, 710, 712, 863, 863, 863, 1094, 1094, 1097, 1431, 1443, 1451, 1465, 1524, 1525]}, "(ζ, ζ, 0)": {"ζ = 0": [0, 0, 0, 73, 78, 95, 117, 119, 158, 162, 162, 170, 182, 186, 203, 212, 228, 228, 270, 276, 296, 302, 306, 310, 363, 364, 385, 707, 708, 709, 710, 710, 711, 859, 868, 869, 1093, 1093, 1096, 1410, 1430, 1432, 1441, 1441, 1560], "ζ = 1/3*": [48, 51, 51, 114, 114, 114, 144, 144, 145, 171, 171, 183, 200, 206, 206, 242, 242, 242, 274, 274, 283, 306, 306, 313, 314, 315, 315, 699, 701, 701, 707, 709, 709, 863, 863, 863, 1095, 1095, 1098, 1444, 1447, 1447, 1504, 1504, 1507], "ζ = 1/2": [31, 53, 57, 93, 123, 131, 143, 145, 151, 154, 170, 186, 191, 197, 218, 221, 237, 240, 273, 296, 301, 305, 306, 310, 313, 316, 318, 700, 700, 702, 708, 710, 712, 863, 863, 863, 1094, 1094, 1097, 1431, 1443, 1451, 1465, 1524, 1525]}, "(0, 0, ζ)": {"ζ = 0": [0, 0, 0, 73, 73, 117, 117, 129, 158, 158, 162, 162, 182, 182, 203, 203, 228, 228, 270, 270, 296, 296, 310, 310, 363, 364, 411, 707, 707, 709, 709, 710, 710, 868, 869, 875, 1093, 1093, 1096, 1410, 1410, 1432, 1432, 1441, 1441], "ζ = 1/4*": [25, 30, 57, 68, 71, 108, 119, 134, 145, 149, 155, 171, 181, 185, 186, 207, 216, 265, 267, 268, 296, 297, 310, 311, 340, 383, 408, 707, 707, 709, 709, 710, 710, 866, 871, 875, 1093, 1093, 1096, 1410, 1414, 1423, 1433, 1440, 1446], "ζ = 1/2": [40, 40, 68, 68, 106, 106, 106, 112, 150, 150, 150, 152, 176, 182, 182, 221, 221, 261, 261, 294, 297, 297, 311, 311, 320, 395, 401, 707, 707, 709, 709, 710, 710, 866, 872, 874, 1093, 1093, 1096, 1413, 1413, 1424, 1424, 1445, 1445]}}, "density_of_states": {"bin_width_cm-1": 100, "percent_of_modes": [9, 22, 17, 13, 0, 0, 1, 12, 7, 0, 7, 0, 0, 0, 11, 3]}, "mean_frequency_cm-1": 542, "mean_frequency_by_element_cm-1": {"Ca": 215, "C": 1010, "O": 495}, "debye_temperature_of_the_mean_frequency_K": 1040, "widest_gap_cm-1": 311, "branch_groups": [{"branches": 27, "range_cm-1": [0, 411], "kinetic_energy_percent": {"O": 60, "Ca": 33}}, {"branches": 6, "range_cm-1": [699, 712], "kinetic_energy_percent": {"O": 92}}, {"branches": 3, "range_cm-1": [859, 875], "kinetic_energy_percent": {"C": 78, "O": 22}}, {"branches": 3, "range_cm-1": [1092, 1098], "kinetic_energy_percent": {"O": 100}}, {"branches": 6, "range_cm-1": [1409, 1560], "kinetic_energy_percent": {"C": 73, "O": 27}}], "zero_point_energy_meV_per_atom": 100.8, "vibrational_free_energy_meV_per_atom": {"50 K": 101, "100 K": 99, "200 K": 89, "298 K": 73, "600 K": -6, "1000 K": -161}, "vibrational_entropy_J_per_K_mol_atoms": {"50 K": 1.6, "100 K": 5.4, "200 K": 12.7, "298 K": 18.5, "600 K": 31.3, "1000 K": 42.5}, "isochoric_heat_capacity_J_per_K_mol_atoms": {"50 K": 3.3, "100 K": 8.0, "200 K": 13.0, "298 K": 15.9, "600 K": 20.7, "1000 K": 23.0}, "isochoric_specific_heat_at_298_K_J_per_g_K": 0.793, "mean_on_site_force_constant_N_per_m": {"Ca": 131, "C": 899, "O": 388}, "rms_displacement_along_one_axis_at_298_K_Å": {"Ca": 0.102, "C": 0.101, "O": 0.137}, "rms_displacement_along_one_axis_at_0_K_Å": {"Ca": 0.051, "C": 0.055, "O": 0.069}, "rms_displacement_by_axis_at_298_K_Å": {"Ca": {"c": 0.1, "perpendicular to c": 0.103}, "C": {"c": 0.111, "perpendicular to c": 0.096}, "O": {"c": 0.153, "perpendicular to c": 0.129}}}, "measured": ["Measured on CaCO3 (R-3c): Debye temperature 487 K (from elastic constants).", "Measured on CaCO3 (R-3c): heat capacity 85 J/(mol K).", "Measured on CaCO3 (calcite, R-3c): heat capacity 79.5 J/(mol K) (293 K).", "Measured on CaCO3 (calcite, R-3c): heat capacity 16.4 J/(K·mol of atoms) (298.15 K).", "Measured on CaCO3 (Pnma): highest zone-centre phonon 1575 cm⁻¹ (298 K, Raman spectroscopy).", "Measured on CaCO3 (marble (calcite), R-3c): standard entropy 92.9 J/(mol K) (298 K).", "Measured on CaCO3 (R-3c): standard entropy 88.7 J/(mol K) (298 K)."], "ground_state": {"method": "r²SCAN", "program": "dft", "energy_above_hull_meV_per_atom": 8, "magnetic_order": "none"}, "notes_on_the_results": {"notes": ["The zone's boundary is listed only where a wave doubles the cell. The softest mode there has 52% of its kinetic energy on O and 47% on Ca, and moves the atoms mostly perpendicular to c.", "The remaining notes are on the crystal's structure and ground state.", "The crystal's relaxation began in space group C2 with 15 atoms in the primitive cell, and ended within 0.03 Å of the higher symmetry of space group P321.", "The crystal lies 8 meV per atom above another structure of this formula, a measured one (COD 9000965) in space group R-3c."]}, "run_times": {"this_property": ["r²SCAN single point, 19 runs (15 atoms, 72 k-points): 14 to 20 s each on 4 vCPUs (AMD EPYC), summing to 5.4 min.", "r²SCAN single point, 55 runs (30 atoms, 36 k-points): 8 to 17 s each on 16 vCPUs (AMD EPYC), summing to 11 min.", "r²SCAN DFPT permittivity and Born charges with their ground state (15 atoms, 48 k-points, further k-points of its own for the field's response): 10 s on 16 vCPUs (AMD EPYC).", "phonopy, phonon spectrum and thermal properties from given force constants (15 atoms): 5 s on 4 vCPUs (AMD EPYC).", "phonopy, phonon density of states from given force constants (15 atoms): 3 s on 4 vCPUs (AMD EPYC).", "phonopy, phonon dispersion from given force constants (15 atoms): 1 s on 4 vCPUs (AMD EPYC).", "Together these used 3.5 vCPU-hours."]}}